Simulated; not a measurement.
{"formula": "PtSe2", "space_group": "P-3m1", "property": "the gap in a hybrid that is tuned to an exact condition in this crystal", "method": {"name": "an optimally tuned hybrid, starting from the crystal as relaxed in r²SCAN", "program": "Our DFT code; Quantum ESPRESSO 7.5 and the patched development version 8.0dev_s227 for the tuning; Wannier90 4.0.3", "run_in": "an optimally tuned hybrid with spin–orbit coupling", "in_general": "It is a PBE-based variant of Wing et al.'s hybrid (arXiv:2012.03278). Exact exchange has a share 1/ε∞ at long range. At short range it is tuned until removing an electron from a valence Wannier function costs its level's depth. Elements beyond Ni bring spin–orbit coupling. On 16 simple solids' measured cells, ours missed measured gaps by 0.13 eV on average, 0.4 at worst, allowing for omitted zero-point motion. Quantum ESPRESSO gives the energies, Wannier90 the function, pydefect the images' term and our DFT code the bands. Our own scripts find the share and the function's level and spread, and take spin–orbit coupling and off-mesh edges from a simpler hybrid.", "caveats": ["With r²SCAN's permittivity in place of a hybrid's, this version's gaps lay 0.1 eV under the published method's on average in 16 solids, and 0.3 eV under at most."]}, "notes": ["The crystal as relaxed in r²SCAN was calculated, with no atom moved, in a hybrid based on PBE whose share of exact exchange changes smoothly with the distance between electrons, from one value to another, and is half-way at 1.3 Å. That distance, set by a range parameter of 0.2 per bohr, is held fixed. Quantum ESPRESSO and Wannier90 tuned the share, and our DFT code gave the bands.", "The share at short range was tuned on a Wannier function of the topmost isolated valence bands (9 per formula unit). Of the functions nearest to Se, which make up 96% of the levels near the valence top, it had the highest mean level in a first trial. Its centre is 0.61 Å from Se, and its spread is 2.93 Å².", "None of the solids behind this hybrid's stated error has an element beyond Ba, so its error here may be larger."], "caution": "Some of these results are doubtful; see the notes after them.", "structure": {"cell": {"a": 3.717, "c": 5.831}, "sites": [["Pt", "1a", 0, 0, 0], ["Se", "2d", "1/3", "2/3", 0.2249]], "relaxed_in": "r²SCAN", "starting_structure": "a measured one from the Crystallography Open Database"}, "values": {"band_gap_by_the_optimally_tuned_hybrid_in_eV": 0.79, "excess_of_the_least_direct_gap_over_the_band_gap_by_the_optimally_tuned_hybrid_in_eV": 0.36, "tuned_share_of_exact_exchange_at_short_range_in_%": 21.2, "spread_of_the_Wannier_function_that_it's_tuned_on_in_Å²": 2.93}, "notes_on_the_results": {"notes": ["At long range the share is 6.6%, the inverse of the electronic permittivity, which by perturbation theory in r²SCAN is 15.1, the mean of the principal values 8.9, 18.1 and 18.1. One share is a rough description of screening that differs so much by direction.", "In exact theory, taking an electron out of the highest filled level costs just that level's depth. A solid's bands are too spread out to show whether a hybrid obeys this, so it is asked of the function. In a cell of 42 atoms, with 0.12 eV added for the hole's periodic images, taking the electron out cost 0.04 eV more than the depth at a share of 19%, and 0.03 eV less than the depth at a share of 23%. A straight line through those gives the tuned share, 21.2%. An error of a tenth in the images' term would move that by 0.7 points.", "Band gap in the tuned hybrid, with spin–orbit coupling: 0.79 eV, indirect, from a point near k = (0.01, 0.11, 0.05) to a point near k = (0, 0.27, 0.32). The least direct gap is 1.14 eV, at a point near k = (0, 0.25, 0.27). Without the coupling the band gap is 0.78 eV. Here k is in the reciprocal axes of the conventional cell."]}, "run_times": {"this_calculation": ["Our DFT code, r²SCAN DFPT permittivity and Born charges with their ground state (3 atoms, 450 k-points, 2,112-point k-mesh for the field's response in a reduced basis): 84 s on 16 vCPUs (AMD EPYC).", "pydefect, image-charge correction: 2 s on 4 vCPUs (AMD EPYC).", "Our DFT code, PBE-based global hybrid single point, 2 runs (3 atoms, 243 k-points): 8 to 11 s each on 16 vCPUs.", "Our DFT code, PBE-based global hybrid single point with band energies (3 atoms, 243 k-points, bands at 4 k-points): 40 s on 16 vCPUs (AMD EPYC).", "Our DFT code, range-separated hybrid single point (3 atoms, 243 k-points): 7 s on 16 vCPUs (AMD EPYC).", "Our DFT code, r²SCAN+SOC single point with band energies (3 atoms, 240 k-points, with a search for the band edges over many further k-points): 41 s on 4 vCPUs (AMD EPYC).", "Our DFT code, PBE-based global hybrid+SOC single point (3 atoms, 243 k-points): 46 s on 16 vCPUs (AMD EPYC).", "Our DFT code, PBE-based global hybrid+SOC single point with band energies (3 atoms, 243 k-points, bands at 4 k-points): 3.2 min on 16 vCPUs (Intel Xeon)."]}}